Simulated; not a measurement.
{"formula": "KNO", "space_group": "C2/m", "property": "Bader charges", "method": {"name": "r²SCAN, with Bader's analysis of the density", "program": "our DFT code", "known_error": "In our tests on over 100 crystals, our DFT code's and VASP's mean charges of an element differed by 0.01 e in the median, and by about 0.3 e at most, in perchlorates, where our DFT code's match a calculation with all the electrons."}, "notes": ["A Bader charge is not an oxidation state: in a salt it's usually smaller, and in an alloy it also counts how the atoms share the space.", "Our own script averages the atoms' charges, and gives any maximum of the density on a bond between two like atoms of a non-metal or metalloid to those atoms.", "The remaining notes are on the crystal's structure and ground state.", "The gap in r²SCAN is typically 20 to 30% too narrow, by our tests."], "structure": {"cell": {"a": 12.292, "b": 3.648, "c": 4.308, "beta": 104.1}, "sites": [["K", "4i", 0.1401, 0, 0.1716], ["N", "4i", 0.4708, 0, 0.3565], ["O", "4i", 0.3595, 0, 0.3351]], "relaxed_in": "r²SCAN", "starting_structure": "a calculated one from the Alexandria database"}, "values": {"mean_charges_e": {"K": 0.86, "N": -0.03, "O": -0.83}, "mean_basin_volumes_Å3": {"K": 19.1, "N": 11.6, "O": 16.1}}, "ground_state": {"method": "r²SCAN", "program": "our DFT code", "energy_above_hull_meV_per_atom": 22, "magnetic_order": "none"}, "repeats": [{"of": "Bader's analysis", "report": ["The program critic2 divided VASP's r²SCAN density of our DFT code's structure among the atoms by Bader's method.", "Bader charges, in e, as each element's mean: K +0.86, N −0.02 and O −0.84."]}], "notes_on_the_results": {"notes": ["The remaining notes are on the crystal's structure and ground state.", "The crystal lies 22 meV per atom above another structure of this formula, one built by analogy with a form of NaNO, in space group P2_1/c."]}, "run_times": {"this_property": ["Our DFT code, r²SCAN single point with Bader charges (6 atoms, 392 k-points): 10 s on 4 vCPUs (Intel Xeon)."]}}